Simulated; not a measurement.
{"material": "amorphous Hf₂La₂O₇ on 4H-SiC", "family": "amorphous insulators on GaN and silicon carbide", "design": {"channel": "4H-SiC", "host": "Hf", "guest": "La", "share": 0.5, "nitrogen": 0}, "what": "one periodic stack of amorphous Hf₂La₂O₇ and 4H-SiC(0001), with two interfaces", "formula": "Hf16La16C120H24O68Si120", "method": "Quenched from the melt with the learned potential PET-MAD, and partly relaxed in r²SCAN with the channel's inner planes held. The barriers use this stack's line-up, HSE06 edges for the channel, and dielectric-dependent PBE0 edges for the vibrating glass. The channel is two mirrored halves, whose backs are capped with hydrogen and face each other across a gap.", "check_against_measurements": {"summary": "Barriers for holes were compared with 18 photoemission values from three groups, mostly of simple oxides on GaN. A change of insulator within one group's values was 0.63 eV off, against 1.03 eV for predicting no change, but among the metal oxides alone it was hardly better than predicting no change. Barriers for electrons failed the same check (1.6 eV off, no better than no change), and oxynitrides, the interface's own dipole and the other properties are unchecked.", "properties": {"barrier for holes": {"bar": "missed, with an error in a change of 0.63 eV, where 0.5 was allowed and predicting no change gives 1.03", "least_change_taken_as_resolved": "0.65 eV"}}, "failed": {"barrier for electrons": "an error in a change of 1.63 eV, against a bar of 0.50 and 1.60 for predicting no change"}}, "known_limit": "Against 12 measured cases on GaN and SiC, ten of this method's conduction edges were within about 0.8 eV, as often high as low. MgO's was about 3 eV too low, and that of an oxide of Al and Ti 1.5 eV too high. So a change in the barrier for electrons between insulators was no better than predicting none.", "caveats": ["By our own rule, a cell is partly crystallised if its cations' strongest Bragg peak is over half a perfect crystal's. Glassy ones have 0.15 to 0.4 of it, and some lie between.", "The hybrid's gaps of these glasses can miss those of real films by about 2 eV either way. Silica's is 9.9 eV against a measured 8.9 (Afanas'ev and Stesmans, 2000), and MgO's barriers on GaN are 2.3 eV for holes and 0.1 for electrons, against a measured 1.2 and 2.8 (Supardan and colleagues, 2019)."], "against_photoemission": "This very pair wasn't compared. In the check's Al₂Hf₂O₇ on 4H-SiC, the insulator's conduction edge over the channel's valence edge is 0.24 eV below one group's measured value, and the barrier for holes is 1.01 eV above one group's measured value. In the check's HfO₂ on 4H-SiC, the insulator's conduction edge over the channel's valence edge is 0.23 eV above one group's measured value, and the barrier for holes is 0.57 eV above one group's measured value. This design may miss by another amount.", "quench_ps": 13.8, "partly_crystallised": false, "strongest_bragg_peak_of_the_cations": 0.348, "barriers_ev": {"electrons": 0.155, "holes": 2.472}, "r2scan_gap_at_one_k_point_ev": 2.357, "largest_force_left_ev_angstrom": 0.049, "structure_from_learned_potential": {"lattice_angstrom": [[9.228, 5.328, 0.0], [-9.228, 5.328, 0.0], [0.0, 0.0, 44.363]], "sites_fractional": [["Si", 0.0042, 0.4997, 0.6178], ["Si", 0.1694, 0.8348, 0.6177], ["Si", 0.9914, 0.9907, 0.6177], ["Si", 0.1673, 0.3318, 0.6187], ["Si", 0.335, 0.6684, 0.6185], ["Si", 0.3258, 0.1631, 0.6196], ["Si", 0.5028, 0.4989, 0.6214], ["Si", 0.6615, 0.839, 0.6186], ["Si", 0.5004, 0.0088, 0.6178], ["Si", 0.673, 0.3333, 0.6186], ["Si", 0.84, 0.6654, 0.6177], ["Si", 0.8354, 0.1656, 0.6178], ["C", 0.1679, 0.6665, 0.6039], ["C", 0.332, 0.0023, 0.6037], ["C", 0.1614, 0.1627, 0.6044], ["C", 0.3364, 0.4999, 0.6053], ["C", 0.497, 0.8371, 0.6038], ["C", 0.5006, 0.331, 0.6062], ["C", 0.6691, 0.669, 0.6064], ["C", 0.8305, 0.9986, 0.6034], ["C", 0.6704, 0.1686, 0.6035], ["C", 0.8362, 0.4987, 0.6037], ["C", 0.0015, 0.8314, 0.6031], ["C", 0.0022, 0.3334, 0.6039], ["Si", 0.1669, 0.6665, 0.5611], ["Si", 0.3329, 0.0006, 0.5611], ["Si", 0.1657, 0.1659, 0.5615], ["Si", 0.3342, 0.4999, 0.5618], ["Si", 0.4994, 0.8341, 0.5612], ["Si", 0.4999, 0.3328, 0.5621], ["Si", 0.6668, 0.667, 0.5621], ["Si", 0.8326, 0.9997, 0.561], ["Si", 0.6673, 0.1671, 0.561], ["Si", 0.8337, 0.4995, 0.561], ["Si", 0.0003, 0.833, 0.5608], ["Si", 0.0005, 0.3334, 0.5611], ["C", 0.1667, 0.5, 0.5469], ["C", 0.3333, 0.8333, 0.5469], ["C", 0.1667, 1.0, 0.5469], ["C", 0.3333, 0.3333, 0.5469], ["C", 0.5, 0.6667, 0.5469], ["C", 0.5, 0.1667, 0.5469], ["C", 0.6667, 0.5, 0.5469], ["C", 0.8333, 0.8333, 0.5469], ["C", 0.6667, 1.0, 0.5469], ["C", 0.8333, 0.3333, 0.5469], ["C", 0.0, 0.6667, 0.5469], ["C", 0.0, 0.1667, 0.5469], ["Si", 0.1667, 0.5, 0.5042], ["Si", 0.3333, 0.8333, 0.5042], ["Si", 0.1667, 1.0, 0.5042], ["Si", 0.3333, 0.3333, 0.5042], ["Si", 0.5, 0.6667, 0.5042], ["Si", 0.5, 0.1667, 0.5042], ["Si", 0.6667, 0.5, 0.5042], ["Si", 0.8333, 0.8333, 0.5042], ["Si", 0.6667, 1.0, 0.5042], ["Si", 0.8333, 0.3333, 0.5042], ["Si", 0.0, 0.6667, 0.5042], ["Si", 0.0, 0.1667, 0.5042], ["C", 0.1667, 0.6667, 0.49], ["C", 0.3333, 0.0, 0.49], ["C", 0.1667, 0.1667, 0.49], ["C", 0.3333, 0.5, 0.49], ["C", 0.5, 0.8333, 0.49], ["C", 0.5, 0.3333, 0.49], ["C", 0.6667, 0.6667, 0.49], ["C", 0.8333, 0.0, 0.49], ["C", 0.6667, 0.1667, 0.49], ["C", 0.8333, 0.5, 0.49], ["C", 0.0, 0.8333, 0.49], ["C", 0.0, 0.3333, 0.49], ["Si", 0.1667, 0.6667, 0.4474], ["Si", 0.3333, 0.0, 0.4474], ["Si", 0.1667, 0.1667, 0.4474], ["Si", 0.3333, 0.5, 0.4474], ["Si", 0.5, 0.8333, 0.4474], ["Si", 0.5, 0.3333, 0.4474], ["Si", 0.6667, 0.6667, 0.4474], ["Si", 0.8333, 0.0, 0.4474], ["Si", 0.6667, 0.1667, 0.4474], ["Si", 0.8333, 0.5, 0.4474], ["Si", 0.0, 0.8333, 0.4474], ["Si", 0.0, 0.3333, 0.4474], ["C", 1.0, 0.5, 0.4334], ["C", 0.1667, 0.8333, 0.4334], ["C", 0.0, 0.0, 0.4334], ["C", 0.1667, 0.3333, 0.4334], ["C", 0.3333, 0.6667, 0.4334], ["C", 0.3333, 0.1667, 0.4334], ["C", 0.5, 0.5, 0.4334], ["C", 0.6667, 0.8333, 0.4334], ["C", 0.5, 1.0, 0.4334], ["C", 0.6667, 0.3333, 0.4334], ["C", 0.8333, 0.6667, 0.4334], ["C", 0.8333, 0.1667, 0.4334], ["Si", 1.0, 0.5, 0.3907], ["Si", 0.1667, 0.8333, 0.3907], ["Si", 0.0, 0.0, 0.3907], ["Si", 0.1667, 0.3333, 0.3907], ["Si", 0.3333, 0.6667, 0.3907], ["Si", 0.3333, 0.1667, 0.3907], ["Si", 0.5, 0.5, 0.3907], ["Si", 0.6667, 0.8333, 0.3907], ["Si", 0.5, 1.0, 0.3907], ["Si", 0.6667, 0.3333, 0.3907], ["Si", 0.8333, 0.6667, 0.3907], ["Si", 0.8333, 0.1667, 0.3907], ["C", 0.1667, 0.6667, 0.3765], ["C", 0.3333, 0.0, 0.3765], ["C", 0.1667, 0.1667, 0.3765], ["C", 0.3333, 0.5, 0.3765], ["C", 0.5, 0.8333, 0.3765], ["C", 0.5, 0.3333, 0.3765], ["C", 0.6667, 0.6667, 0.3765], ["C", 0.8333, 0.0, 0.3765], ["C", 0.6667, 0.1667, 0.3765], ["C", 0.8333, 0.5, 0.3765], ["C", 0.0, 0.8333, 0.3765], ["C", 0.0, 0.3333, 0.3765], ["H", 0.1667, 0.6667, 0.3524], ["H", 0.3333, 0.0, 0.3524], ["H", 0.1667, 0.1667, 0.3524], ["H", 0.3333, 0.5, 0.3524], ["H", 0.5, 0.8333, 0.3524], ["H", 0.5, 0.3333, 0.3524], ["H", 0.6667, 0.6667, 0.3524], ["H", 0.8333, 0.0, 0.3524], ["H", 0.6667, 0.1667, 0.3524], ["H", 0.8333, 0.5, 0.3524], ["H", 0.0, 0.8333, 0.3524], ["H", 0.0, 0.3333, 0.3524], ["Si", 0.0004, 0.5014, 0.0003], ["Si", 0.1645, 0.8304, 0.0013], ["Si", 0.0003, 0.0002, 0.0014], ["Si", 0.1675, 0.3342, 0.9998], ["Si", 0.332, 0.6657, 0.0001], ["Si", 0.3345, 0.1683, 0.0006], ["Si", 0.4984, 0.4991, 0.0005], ["Si", 0.6637, 0.8322, 0.0015], ["Si", 0.5007, 1.0, 0.9981], ["Si", 0.6692, 0.3337, 0.9991], ["Si", 0.8324, 0.669, 0.0012], ["Si", 0.8359, 0.1708, 0.9987], ["C", 0.1664, 0.6661, 0.0146], ["C", 0.3339, 0.0004, 0.0135], ["C", 0.1673, 0.1672, 0.0143], ["C", 0.3335, 0.4997, 0.0143], ["C", 0.4985, 0.8342, 0.0143], ["C", 0.5019, 0.3336, 0.0137], ["C", 0.6644, 0.6653, 0.0148], ["C", 0.8332, 0.0016, 0.0137], ["C", 0.6671, 0.1671, 0.0131], ["C", 0.8325, 0.5013, 0.0141], ["C", 0.9989, 0.8333, 0.0152], ["C", 0.0016, 0.3346, 0.0141], ["Si", 0.1667, 0.6664, 0.0569], ["Si", 0.3339, 0.0002, 0.0565], ["Si", 0.1668, 0.1669, 0.0569], ["Si", 0.3333, 0.5, 0.0568], ["Si", 0.4995, 0.8338, 0.0566], ["Si", 0.5006, 0.3333, 0.0567], ["Si", 0.6659, 0.6661, 0.0572], ["Si", 0.8333, 0.0008, 0.0566], ["Si", 0.6667, 0.1666, 0.0561], ["Si", 0.833, 0.5, 0.0567], ["Si", 0.9997, 0.8331, 0.0573], ["Si", 0.0003, 0.3335, 0.0565], ["C", 0.1667, 0.5, 0.0708], ["C", 0.3333, 0.8333, 0.0708], ["C", 0.1667, 1.0, 0.0708], ["C", 0.3333, 0.3333, 0.0708], ["C", 0.5, 0.6667, 0.0708], ["C", 0.5, 0.1667, 0.0708], ["C", 0.6667, 0.5, 0.0708], ["C", 0.8333, 0.8333, 0.0708], ["C", 0.6667, 1.0, 0.0708], ["C", 0.8333, 0.3333, 0.0708], ["C", 0.0, 0.6667, 0.0708], ["C", 0.0, 0.1667, 0.0708], ["Si", 0.1667, 0.5, 0.1135], ["Si", 0.3333, 0.8333, 0.1135], ["Si", 0.1667, 1.0, 0.1135], ["Si", 0.3333, 0.3333, 0.1135], ["Si", 0.5, 0.6667, 0.1135], ["Si", 0.5, 0.1667, 0.1135], ["Si", 0.6667, 0.5, 0.1135], ["Si", 0.8333, 0.8333, 0.1135], ["Si", 0.6667, 1.0, 0.1135], ["Si", 0.8333, 0.3333, 0.1135], ["Si", 0.0, 0.6667, 0.1135], ["Si", 0.0, 0.1667, 0.1135], ["C", 0.1667, 0.6667, 0.1277], ["C", 0.3333, 0.0, 0.1277], ["C", 0.1667, 0.1667, 0.1277], ["C", 0.3333, 0.5, 0.1277], ["C", 0.5, 0.8333, 0.1277], ["C", 0.5, 0.3333, 0.1277], ["C", 0.6667, 0.6667, 0.1277], ["C", 0.8333, 0.0, 0.1277], ["C", 0.6667, 0.1667, 0.1277], ["C", 0.8333, 0.5, 0.1277], ["C", 0.0, 0.8333, 0.1277], ["C", 0.0, 0.3333, 0.1277], ["Si", 0.1667, 0.6667, 0.1703], ["Si", 0.3333, 0.0, 0.1703], ["Si", 0.1667, 0.1667, 0.1703], ["Si", 0.3333, 0.5, 0.1703], ["Si", 0.5, 0.8333, 0.1703], ["Si", 0.5, 0.3333, 0.1703], ["Si", 0.6667, 0.6667, 0.1703], ["Si", 0.8333, 0.0, 0.1703], ["Si", 0.6667, 0.1667, 0.1703], ["Si", 0.8333, 0.5, 0.1703], ["Si", 0.0, 0.8333, 0.1703], ["Si", 0.0, 0.3333, 0.1703], ["C", 1.0, 0.5, 0.1843], ["C", 0.1667, 0.8333, 0.1843], ["C", 0.0, 0.0, 0.1843], ["C", 0.1667, 0.3333, 0.1843], ["C", 0.3333, 0.6667, 0.1843], ["C", 0.3333, 0.1667, 0.1843], ["C", 0.5, 0.5, 0.1843], ["C", 0.6667, 0.8333, 0.1843], ["C", 0.5, 1.0, 0.1843], ["C", 0.6667, 0.3333, 0.1843], ["C", 0.8333, 0.6667, 0.1843], ["C", 0.8333, 0.1667, 0.1843], ["Si", 1.0, 0.5, 0.227], ["Si", 0.1667, 0.8333, 0.227], ["Si", 0.0, 0.0, 0.227], ["Si", 0.1667, 0.3333, 0.227], ["Si", 0.3333, 0.6667, 0.227], ["Si", 0.3333, 0.1667, 0.227], ["Si", 0.5, 0.5, 0.227], ["Si", 0.6667, 0.8333, 0.227], ["Si", 0.5, 1.0, 0.227], ["Si", 0.6667, 0.3333, 0.227], ["Si", 0.8333, 0.6667, 0.227], ["Si", 0.8333, 0.1667, 0.227], ["C", 0.1667, 0.6667, 0.2412], ["C", 0.3333, 0.0, 0.2412], ["C", 0.1667, 0.1667, 0.2412], ["C", 0.3333, 0.5, 0.2412], ["C", 0.5, 0.8333, 0.2412], ["C", 0.5, 0.3333, 0.2412], ["C", 0.6667, 0.6667, 0.2412], ["C", 0.8333, 0.0, 0.2412], ["C", 0.6667, 0.1667, 0.2412], ["C", 0.8333, 0.5, 0.2412], ["C", 0.0, 0.8333, 0.2412], ["C", 0.0, 0.3333, 0.2412], ["H", 0.1667, 0.6667, 0.2654], ["H", 0.3333, 0.0, 0.2654], ["H", 0.1667, 0.1667, 0.2654], ["H", 0.3333, 0.5, 0.2654], ["H", 0.5, 0.8333, 0.2654], ["H", 0.5, 0.3333, 0.2654], ["H", 0.6667, 0.6667, 0.2654], ["H", 0.8333, 0.0, 0.2654], ["H", 0.6667, 0.1667, 0.2654], ["H", 0.8333, 0.5, 0.2654], ["H", 0.0, 0.8333, 0.2654], ["H", 0.0, 0.3333, 0.2654], ["La", 0.7195, 0.7252, 0.6838], ["O", 0.4102, 0.0271, 0.7261], ["O", 0.6951, 0.3361, 0.6564], ["O", 0.1701, 0.8314, 0.6546], ["O", 0.1539, 0.8304, 0.9647], ["O", 0.8882, 0.9639, 0.8585], ["O", 0.3357, 0.6734, 0.6555], ["La", 0.2694, 0.1999, 0.7779], ["O", 0.6788, 0.3435, 0.9614], ["O", 0.842, 0.17, 0.6547], ["O", 0.3175, 0.486, 0.8373], ["O", 0.7498, 0.9623, 0.9142], ["La", 0.7477, 0.3311, 0.8337], ["O", 0.0597, 0.2306, 0.8691], ["Hf", 0.9976, 0.1838, 0.8235], ["O", 0.9277, 0.4988, 0.7093], ["Hf", 0.1709, 0.4604, 0.8699], ["O", 0.3968, 0.5522, 0.7771], ["O", 0.1568, 0.1232, 0.8284], ["O", 0.6516, 0.5113, 0.7162], ["Hf", 0.8235, 0.8545, 0.935], ["O", 0.9907, 0.4992, 0.964], ["O", 0.8216, 0.6786, 0.9638], ["La", 0.0624, 0.6929, 0.8971], ["O", 0.6913, 0.6773, 0.9099], ["O", 0.7911, 0.1325, 0.8322], ["La", 0.4724, 0.8122, 0.9286], ["O", 0.2298, 0.1658, 0.9076], ["O", 0.6442, 0.8496, 0.6553], ["Hf", 0.542, 0.1336, 0.7602], ["O", 0.6627, 0.8243, 0.9648], ["La", 0.4977, 0.2762, 0.6885], ["O", 0.5155, 0.3185, 0.7617], ["La", 0.203, 0.8202, 0.7551], ["O", 0.3213, 0.3485, 0.7223], ["O", 0.8506, 0.9732, 0.7213], ["La", 0.2334, 0.5016, 0.6934], ["O", 0.4822, 0.6626, 0.7151], ["Hf", 0.3252, 0.3582, 0.9317], ["O", 0.0361, 0.4087, 0.8311], ["La", 0.8215, 0.5066, 0.7518], ["O", 0.2911, 0.932, 0.9105], ["O", 0.703, 0.2229, 0.7201], ["O", 0.2218, 0.6745, 0.8671], ["Hf", 0.7425, 0.0366, 0.8735], ["O", 0.369, 0.0342, 0.7889], ["O", 0.0533, 0.4566, 0.9062], ["La", 0.8684, 0.7828, 0.823], ["O", 0.3325, 0.6634, 0.9638], ["O", 0.6035, 0.9728, 0.7692], ["Hf", 0.4972, 0.5173, 0.7404], ["O", 0.3491, 0.7479, 0.8012], ["O", 0.9963, 0.2816, 0.709], ["La", 0.0846, 0.1228, 0.6891], ["O", 0.1818, 0.3342, 0.9631], ["O", 0.6224, 0.7599, 0.8274], ["O", 0.0068, 0.8951, 0.9103], ["O", 0.6867, 0.7132, 0.765], ["Hf", 0.6797, 0.5117, 0.9349], ["Hf", 0.883, 0.3494, 0.9323], ["Hf", 0.183, 0.9937, 0.9388], ["O", 0.7331, 0.5451, 0.8407], ["O", 0.1026, 0.8676, 0.8556], ["O", 0.8608, 0.6596, 0.6549], ["O", 0.8233, 0.4887, 0.9116], ["O", 0.8456, 0.1899, 0.9623], ["O", 0.5013, 0.0365, 0.6542], ["Hf", 0.0966, 0.0487, 0.8712], ["O", 0.2129, 0.7217, 0.7086], ["Hf", 0.8466, 0.3129, 0.6842], ["Hf", 0.9135, 0.8778, 0.7514], ["O", 0.51, 0.3764, 0.9091], ["O", 0.1652, 0.3278, 0.6558], ["La", 0.3489, 0.9111, 0.8395], ["O", 0.3304, 0.1725, 0.9628], ["O", 0.4969, 0.4867, 0.9627], ["O", 0.7587, 0.2116, 0.8952], ["O", 0.9092, 0.0023, 0.7887], ["Hf", 0.551, 0.7745, 0.7875], ["Hf", 0.0308, 0.6842, 0.6834], ["O", 0.5004, 0.9962, 0.9612], ["O", 0.1274, 0.0187, 0.7463], ["La", 0.5147, 0.156, 0.9041], ["La", 0.4639, 0.8787, 0.6893], ["O", 0.5151, 0.1756, 0.8538], ["O", 0.0079, 0.4993, 0.6561], ["O", 0.5142, 0.4971, 0.6585], ["O", 0.9643, 0.962, 0.6542], ["O", 0.5305, 0.9319, 0.8768], ["O", 0.7443, 0.2844, 0.7817], ["La", 0.5321, 0.5486, 0.8614], ["La", 0.8649, 0.1664, 0.7526], ["O", 0.9644, 0.7485, 0.779], ["O", 0.3066, 0.1596, 0.6568], ["O", 0.0833, 0.5639, 0.7712], ["O", 0.0028, 0.991, 0.964], ["O", 0.9506, 0.7619, 0.7166], ["Hf", 0.2027, 0.5193, 0.7977], ["O", 0.103, 0.2978, 0.7854], ["O", 0.3382, 0.4984, 0.9007]]}, "structure_after_r2scan": {"lattice_angstrom": [[9.228, 5.328, 0.0], [-9.228, 5.328, 0.0], [0.0, 0.0, 44.363]], "sites_fractional": [["Si", 0.0033, 0.4992, 0.6174], ["Si", 0.1686, 0.8341, 0.6172], ["Si", 0.9925, 0.9917, 0.6172], ["Si", 0.1668, 0.3315, 0.6183], ["Si", 0.3345, 0.6679, 0.6181], ["Si", 0.3261, 0.1629, 0.619], ["Si", 0.5028, 0.4986, 0.6208], ["Si", 0.6618, 0.8383, 0.618], ["Si", 0.4998, 0.0066, 0.6173], ["Si", 0.6717, 0.3323, 0.6182], ["Si", 0.8394, 0.6655, 0.6172], ["Si", 0.8347, 0.1652, 0.6172], ["C", 0.1675, 0.666, 0.6036], ["C", 0.3319, 0.0016, 0.6034], ["C", 0.1619, 0.1631, 0.6041], ["C", 0.3361, 0.4996, 0.605], ["C", 0.497, 0.836, 0.6034], ["C", 0.5004, 0.3307, 0.6058], ["C", 0.669, 0.6687, 0.6059], ["C", 0.8308, 0.9985, 0.6031], ["C", 0.6694, 0.1677, 0.6032], ["C", 0.8354, 0.4983, 0.6035], ["C", 0.0013, 0.8316, 0.6028], ["C", 0.0018, 0.3332, 0.6036], ["Si", 0.1667, 0.6663, 0.5611], ["Si", 0.3328, 0.0004, 0.5611], ["Si", 0.1657, 0.1658, 0.5614], ["Si", 0.3341, 0.4998, 0.5618], ["Si", 0.4993, 0.8339, 0.5611], ["Si", 0.4999, 0.3326, 0.562], ["Si", 0.667, 0.6671, 0.562], ["Si", 0.8326, 0.9997, 0.5609], ["Si", 0.6671, 0.1668, 0.5609], ["Si", 0.8336, 0.4994, 0.561], ["Si", 0.0003, 0.8331, 0.5607], ["Si", 0.0005, 0.3334, 0.5611], ["C", 0.1667, 0.5, 0.5469], ["C", 0.3333, 0.8333, 0.5469], ["C", 0.1667, 1.0, 0.5469], ["C", 0.3333, 0.3333, 0.5469], ["C", 0.5, 0.6667, 0.5469], ["C", 0.5, 0.1667, 0.5469], ["C", 0.6667, 0.5, 0.5469], ["C", 0.8333, 0.8333, 0.5469], ["C", 0.6667, 1.0, 0.5469], ["C", 0.8333, 0.3333, 0.5469], ["C", 0.0, 0.6667, 0.5469], ["C", 0.0, 0.1667, 0.5469], ["Si", 0.1667, 0.5, 0.5042], ["Si", 0.3333, 0.8333, 0.5042], ["Si", 0.1667, 1.0, 0.5042], ["Si", 0.3333, 0.3333, 0.5042], ["Si", 0.5, 0.6667, 0.5042], ["Si", 0.5, 0.1667, 0.5042], ["Si", 0.6667, 0.5, 0.5042], ["Si", 0.8333, 0.8333, 0.5042], ["Si", 0.6667, 1.0, 0.5042], ["Si", 0.8333, 0.3333, 0.5042], ["Si", 0.0, 0.6667, 0.5042], ["Si", 0.0, 0.1667, 0.5042], ["C", 0.1667, 0.6667, 0.49], ["C", 0.3333, 0.0, 0.49], ["C", 0.1667, 0.1667, 0.49], ["C", 0.3333, 0.5, 0.49], ["C", 0.5, 0.8333, 0.49], ["C", 0.5, 0.3333, 0.49], ["C", 0.6667, 0.6667, 0.49], ["C", 0.8333, 0.0, 0.49], ["C", 0.6667, 0.1667, 0.49], ["C", 0.8333, 0.5, 0.49], ["C", 0.0, 0.8333, 0.49], ["C", 0.0, 0.3333, 0.49], ["Si", 0.1667, 0.6667, 0.4474], ["Si", 0.3333, 0.0, 0.4474], ["Si", 0.1667, 0.1667, 0.4474], ["Si", 0.3333, 0.5, 0.4474], ["Si", 0.5, 0.8333, 0.4474], ["Si", 0.5, 0.3333, 0.4474], ["Si", 0.6667, 0.6667, 0.4474], ["Si", 0.8333, 0.0, 0.4474], ["Si", 0.6667, 0.1667, 0.4474], ["Si", 0.8333, 0.5, 0.4474], ["Si", 0.0, 0.8333, 0.4474], ["Si", 0.0, 0.3333, 0.4474], ["C", 1.0, 0.5, 0.4334], ["C", 0.1667, 0.8333, 0.4334], ["C", 0.0, 0.0, 0.4334], ["C", 0.1667, 0.3333, 0.4334], ["C", 0.3333, 0.6667, 0.4334], ["C", 0.3333, 0.1667, 0.4334], ["C", 0.5, 0.5, 0.4334], ["C", 0.6667, 0.8333, 0.4334], ["C", 0.5, 1.0, 0.4334], ["C", 0.6667, 0.3333, 0.4334], ["C", 0.8333, 0.6667, 0.4334], ["C", 0.8333, 0.1667, 0.4334], ["Si", 1.0, 0.5, 0.3907], ["Si", 0.1667, 0.8333, 0.3907], ["Si", 0.0, 0.0, 0.3907], ["Si", 0.1667, 0.3333, 0.3907], ["Si", 0.3333, 0.6667, 0.3907], ["Si", 0.3333, 0.1667, 0.3907], ["Si", 0.5, 0.5, 0.3907], ["Si", 0.6667, 0.8333, 0.3907], ["Si", 0.5, 1.0, 0.3907], ["Si", 0.6667, 0.3333, 0.3907], ["Si", 0.8333, 0.6667, 0.3907], ["Si", 0.8333, 0.1667, 0.3907], ["C", 0.1667, 0.6667, 0.3765], ["C", 0.3333, 0.0, 0.3765], ["C", 0.1667, 0.1667, 0.3765], ["C", 0.3333, 0.5, 0.3765], ["C", 0.5, 0.8333, 0.3765], ["C", 0.5, 0.3333, 0.3765], ["C", 0.6667, 0.6667, 0.3765], ["C", 0.8333, 0.0, 0.3765], ["C", 0.6667, 0.1667, 0.3765], ["C", 0.8333, 0.5, 0.3765], ["C", 0.0, 0.8333, 0.3765], ["C", 0.0, 0.3333, 0.3765], ["H", 0.1667, 0.6667, 0.3524], ["H", 0.3333, 0.0, 0.3524], ["H", 0.1667, 0.1667, 0.3524], ["H", 0.3333, 0.5, 0.3524], ["H", 0.5, 0.8333, 0.3524], ["H", 0.5, 0.3333, 0.3524], ["H", 0.6667, 0.6667, 0.3524], ["H", 0.8333, 0.0, 0.3524], ["H", 0.6667, 0.1667, 0.3524], ["H", 0.8333, 0.5, 0.3524], ["H", 0.0, 0.8333, 0.3524], ["H", 0.0, 0.3333, 0.3524], ["Si", 0.0, 0.5013, 0.9996], ["Si", 0.1641, 0.8299, 0.0006], ["Si", 0.9999, 1.0, 0.0013], ["Si", 0.1667, 0.3338, 0.9995], ["Si", 0.3314, 0.6649, 0.9995], ["Si", 0.3341, 0.1682, 0.0003], ["Si", 0.4979, 0.4988, 0.0004], ["Si", 0.6635, 0.8322, 0.0013], ["Si", 0.5002, 0.0002, 0.9976], ["Si", 0.6686, 0.3329, 0.9988], ["Si", 0.8323, 0.6687, 0.001], ["Si", 0.8353, 0.17, 0.9984], ["C", 0.166, 0.6659, 0.0141], ["C", 0.3332, 0.0, 0.0131], ["C", 0.1669, 0.1671, 0.0141], ["C", 0.333, 0.4993, 0.014], ["C", 0.4981, 0.8339, 0.0138], ["C", 0.5017, 0.3333, 0.0134], ["C", 0.6643, 0.6653, 0.0145], ["C", 0.833, 0.0014, 0.0135], ["C", 0.6667, 0.1666, 0.0128], ["C", 0.8324, 0.5009, 0.0136], ["C", 0.999, 0.8329, 0.0148], ["C", 0.001, 0.3345, 0.0136], ["Si", 0.1665, 0.6663, 0.0566], ["Si", 0.3337, 1.0, 0.0563], ["Si", 0.1666, 0.1668, 0.0568], ["Si", 0.3332, 0.4999, 0.0566], ["Si", 0.4994, 0.8337, 0.0564], ["Si", 0.5005, 0.3331, 0.0566], ["Si", 0.6658, 0.6659, 0.057], ["Si", 0.8333, 0.0008, 0.0565], ["Si", 0.6665, 0.1665, 0.056], ["Si", 0.833, 0.4999, 0.0565], ["Si", 0.9997, 0.8329, 0.0571], ["Si", 0.0003, 0.3335, 0.0563], ["C", 0.1667, 0.5, 0.0708], ["C", 0.3333, 0.8333, 0.0708], ["C", 0.1667, 1.0, 0.0708], ["C", 0.3333, 0.3333, 0.0708], ["C", 0.5, 0.6667, 0.0708], ["C", 0.5, 0.1667, 0.0708], ["C", 0.6667, 0.5, 0.0708], ["C", 0.8333, 0.8333, 0.0708], ["C", 0.6667, 1.0, 0.0708], ["C", 0.8333, 0.3333, 0.0708], ["C", 0.0, 0.6667, 0.0708], ["C", 0.0, 0.1667, 0.0708], ["Si", 0.1667, 0.5, 0.1135], ["Si", 0.3333, 0.8333, 0.1135], ["Si", 0.1667, 1.0, 0.1135], ["Si", 0.3333, 0.3333, 0.1135], ["Si", 0.5, 0.6667, 0.1135], ["Si", 0.5, 0.1667, 0.1135], ["Si", 0.6667, 0.5, 0.1135], ["Si", 0.8333, 0.8333, 0.1135], ["Si", 0.6667, 1.0, 0.1135], ["Si", 0.8333, 0.3333, 0.1135], ["Si", 0.0, 0.6667, 0.1135], ["Si", 0.0, 0.1667, 0.1135], ["C", 0.1667, 0.6667, 0.1277], ["C", 0.3333, 0.0, 0.1277], ["C", 0.1667, 0.1667, 0.1277], ["C", 0.3333, 0.5, 0.1277], ["C", 0.5, 0.8333, 0.1277], ["C", 0.5, 0.3333, 0.1277], ["C", 0.6667, 0.6667, 0.1277], ["C", 0.8333, 0.0, 0.1277], ["C", 0.6667, 0.1667, 0.1277], ["C", 0.8333, 0.5, 0.1277], ["C", 0.0, 0.8333, 0.1277], ["C", 0.0, 0.3333, 0.1277], ["Si", 0.1667, 0.6667, 0.1703], ["Si", 0.3333, 0.0, 0.1703], ["Si", 0.1667, 0.1667, 0.1703], ["Si", 0.3333, 0.5, 0.1703], ["Si", 0.5, 0.8333, 0.1703], ["Si", 0.5, 0.3333, 0.1703], ["Si", 0.6667, 0.6667, 0.1703], ["Si", 0.8333, 0.0, 0.1703], ["Si", 0.6667, 0.1667, 0.1703], ["Si", 0.8333, 0.5, 0.1703], ["Si", 0.0, 0.8333, 0.1703], ["Si", 0.0, 0.3333, 0.1703], ["C", 1.0, 0.5, 0.1843], ["C", 0.1667, 0.8333, 0.1843], ["C", 0.0, 0.0, 0.1843], ["C", 0.1667, 0.3333, 0.1843], ["C", 0.3333, 0.6667, 0.1843], ["C", 0.3333, 0.1667, 0.1843], ["C", 0.5, 0.5, 0.1843], ["C", 0.6667, 0.8333, 0.1843], ["C", 0.5, 1.0, 0.1843], ["C", 0.6667, 0.3333, 0.1843], ["C", 0.8333, 0.6667, 0.1843], ["C", 0.8333, 0.1667, 0.1843], ["Si", 1.0, 0.5, 0.227], ["Si", 0.1667, 0.8333, 0.227], ["Si", 0.0, 0.0, 0.227], ["Si", 0.1667, 0.3333, 0.227], ["Si", 0.3333, 0.6667, 0.227], ["Si", 0.3333, 0.1667, 0.227], ["Si", 0.5, 0.5, 0.227], ["Si", 0.6667, 0.8333, 0.227], ["Si", 0.5, 1.0, 0.227], ["Si", 0.6667, 0.3333, 0.227], ["Si", 0.8333, 0.6667, 0.227], ["Si", 0.8333, 0.1667, 0.227], ["C", 0.1667, 0.6667, 0.2412], ["C", 0.3333, 0.0, 0.2412], ["C", 0.1667, 0.1667, 0.2412], ["C", 0.3333, 0.5, 0.2412], ["C", 0.5, 0.8333, 0.2412], ["C", 0.5, 0.3333, 0.2412], ["C", 0.6667, 0.6667, 0.2412], ["C", 0.8333, 0.0, 0.2412], ["C", 0.6667, 0.1667, 0.2412], ["C", 0.8333, 0.5, 0.2412], ["C", 0.0, 0.8333, 0.2412], ["C", 0.0, 0.3333, 0.2412], ["H", 0.1667, 0.6667, 0.2654], ["H", 0.3333, 0.0, 0.2654], ["H", 0.1667, 0.1667, 0.2654], ["H", 0.3333, 0.5, 0.2654], ["H", 0.5, 0.8333, 0.2654], ["H", 0.5, 0.3333, 0.2654], ["H", 0.6667, 0.6667, 0.2654], ["H", 0.8333, 0.0, 0.2654], ["H", 0.6667, 0.1667, 0.2654], ["H", 0.8333, 0.5, 0.2654], ["H", 0.0, 0.8333, 0.2654], ["H", 0.0, 0.3333, 0.2654], ["La", 0.7165, 0.7224, 0.6836], ["O", 0.4099, 0.0272, 0.7253], ["O", 0.6925, 0.3338, 0.6559], ["O", 0.1673, 0.8294, 0.654], ["O", 0.1542, 0.8301, 0.9636], ["O", 0.8908, 0.9698, 0.8567], ["O", 0.3355, 0.6731, 0.655], ["La", 0.2655, 0.1953, 0.7779], ["O", 0.6787, 0.3421, 0.9607], ["O", 0.8409, 0.1701, 0.654], ["O", 0.3171, 0.4872, 0.8372], ["O", 0.7543, 0.9622, 0.9131], ["La", 0.7426, 0.3265, 0.8344], ["O", 0.0619, 0.2312, 0.8688], ["Hf", 0.996, 0.1807, 0.8236], ["O", 0.9237, 0.4975, 0.7086], ["Hf", 0.1694, 0.4593, 0.8699], ["O", 0.392, 0.5501, 0.7762], ["O", 0.1584, 0.1243, 0.8282], ["O", 0.6491, 0.5091, 0.7158], ["Hf", 0.8241, 0.8543, 0.9352], ["O", 0.9909, 0.4999, 0.9631], ["O", 0.8221, 0.6781, 0.9633], ["La", 0.0645, 0.6914, 0.8997], ["O", 0.6905, 0.6773, 0.9098], ["O", 0.7881, 0.1296, 0.8315], ["La", 0.4767, 0.8139, 0.9293], ["O", 0.2305, 0.167, 0.9074], ["O", 0.645, 0.8475, 0.6547], ["Hf", 0.5388, 0.1307, 0.7599], ["O", 0.6631, 0.826, 0.9644], ["La", 0.4951, 0.2749, 0.6883], ["O", 0.5103, 0.3145, 0.7605], ["La", 0.2023, 0.8167, 0.755], ["O", 0.3215, 0.3478, 0.7201], ["O", 0.8469, 0.97, 0.7209], ["La", 0.2313, 0.5007, 0.6929], ["O", 0.4808, 0.6589, 0.7139], ["Hf", 0.3248, 0.359, 0.932], ["O", 0.0345, 0.4063, 0.8308], ["La", 0.8198, 0.5038, 0.7515], ["O", 0.2887, 0.934, 0.9096], ["O", 0.7002, 0.2201, 0.7191], ["O", 0.211, 0.6697, 0.8663], ["Hf", 0.7387, 0.0333, 0.873], ["O", 0.3657, 0.0304, 0.7882], ["O", 0.0478, 0.4504, 0.9058], ["La", 0.8681, 0.7809, 0.8229], ["O", 0.3309, 0.6612, 0.963], ["O", 0.5996, 0.9675, 0.7677], ["Hf", 0.4941, 0.5143, 0.74], ["O", 0.3447, 0.7463, 0.8004], ["O", 0.994, 0.2799, 0.7087], ["La", 0.0841, 0.1215, 0.6895], ["O", 0.179, 0.3327, 0.9626], ["O", 0.6233, 0.7596, 0.8267], ["O", 0.0057, 0.8953, 0.9098], ["O", 0.6824, 0.7112, 0.764], ["Hf", 0.6789, 0.5116, 0.9348], ["Hf", 0.8789, 0.3469, 0.9326], ["Hf", 0.1806, 0.9956, 0.9389], ["O", 0.7265, 0.5404, 0.8389], ["O", 0.0988, 0.8668, 0.8547], ["O", 0.8596, 0.6602, 0.6544], ["O", 0.8218, 0.4889, 0.9108], ["O", 0.8442, 0.1867, 0.9617], ["O", 0.5003, 0.0302, 0.6537], ["Hf", 0.0966, 0.0485, 0.8711], ["O", 0.212, 0.7214, 0.708], ["Hf", 0.8444, 0.311, 0.6837], ["Hf", 0.9113, 0.8761, 0.751], ["O", 0.5095, 0.3772, 0.9087], ["O", 0.1644, 0.3272, 0.6553], ["La", 0.3432, 0.9073, 0.8402], ["O", 0.3305, 0.1735, 0.9622], ["O", 0.4971, 0.4874, 0.9624], ["O", 0.7542, 0.2092, 0.8942], ["O", 0.9103, 0.0008, 0.7879], ["Hf", 0.5477, 0.7713, 0.7871], ["Hf", 0.0284, 0.6833, 0.6829], ["O", 0.4999, 0.9977, 0.9606], ["O", 0.1245, 0.0205, 0.7446], ["La", 0.5114, 0.1557, 0.905], ["La", 0.465, 0.8779, 0.6895], ["O", 0.5102, 0.1681, 0.854], ["O", 0.0062, 0.4983, 0.6556], ["O", 0.5161, 0.497, 0.6577], ["O", 0.9688, 0.9664, 0.6537], ["O", 0.5274, 0.9226, 0.8763], ["O", 0.7405, 0.2818, 0.7814], ["La", 0.5321, 0.5515, 0.8618], ["La", 0.8634, 0.1649, 0.7525], ["O", 0.9626, 0.7459, 0.7783], ["O", 0.3081, 0.16, 0.6561], ["O", 0.0839, 0.5594, 0.7695], ["O", 0.0029, 0.9914, 0.9636], ["O", 0.9484, 0.7622, 0.7155], ["Hf", 0.1998, 0.5171, 0.7974], ["O", 0.0999, 0.2945, 0.785], ["O", 0.3368, 0.4987, 0.9006]]}, "definitions": "The barrier for holes is the channel's valence edge less the insulator's, and that for electrons is the insulator's conduction edge less the channel's. By our own rule, the glass's valence edge passes over one filled level for every 20 anions, which in oxides usually puts it 0.2 to 0.7 eV under the highest, and with nitrogen can put it further. Its conduction edge passes over up to as many empty levels that are spread over fewer than ten atoms.", "run_times": ["r²SCAN and HSE06 on the channel's crystal (8 atoms): 8 s on 16 vCPUs (Intel Xeon).", "melt, quench and vibrations of the glass with PET-MAD, 6 runs (99 atoms): 818 to 2,254 s each on 4 vCPUs (AMD EPYC, Intel Xeon).", "r²SCAN relaxation of the glass in the DFT code, 6 runs (99 atoms): 129 to 934 s each on 16 vCPUs (AMD EPYC, Intel Xeon).", "levels of the glass in the DFT code, once with HSE06 and twice with dielectric-dependent PBE0, 6 runs (99 atoms): 466 to 1,230 s each on 16 vCPUs (AMD EPYC, Intel Xeon).", "melt and quench of the insulator on the channel with PET-MAD, 10 runs (268 atoms): 567 to 1,858 s each on 16 vCPUs (AMD EPYC, Intel Xeon).", "r²SCAN relaxation of the stack in the DFT code, 10 runs (364 atoms): 276 to 1,226 s each on 16 vCPUs (AMD EPYC, Intel Xeon)."]}